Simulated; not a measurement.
{"formula": "BaSc4S6", "space_group": "Cmcm", "property": "orbital make-up of the electronic states", "method": {"name": "r²SCAN, with Löwdin's projections of the states", "program": "our DFT code", "known_error": "In our tests on 61 crystals, our DFT code and VASP agreed within 0.05 eV on a centre and 1 point on a share nine times in ten, but another choice of orbitals often changes a share by 10 to 60% of itself, and typically moves a centre by 0.1 eV, or by 0.3 for an early metal's d and 0.7 for a metal's p."}, "notes": ["Our DFT code projects the states on free atoms' orbitals, made orthogonal by Löwdin's method, and our own script averages over energy, so counts and shares are approximate.", "A shell's centre is the mean energy of the middle 80% of its filled states, over all its element's atoms, and its marks are the means around their 10% and 90% points. Its count includes its share of the bonds, so a formally empty shell has one too.", "Energies are from the Fermi level, and states are counted down to −17 eV. A shell may have gaps between its marks, so its centre is a mean and needn't be a level. Weight in a distant band can pull a mark far out, and the centre too.", "Densities of states are of both spins, and are converged to about 5%, except beside narrow peaks and in dips. Those at the Fermi level are averaged over about 0.1 eV, so beside a steep edge they take in its tail.", "The rest of the states lies in shells that aren't named, such as most elements' outer s, or in no orbital, as between the atoms. Most metals' empty p shells aren't projected on, so their neighbours' counts and shares take in part of that weight.", "The empty d shell of Ba is projected on for the shares, and not for the counts.", "The d shells of Ba and Sc are wide enough to take in part of the neighbours' states, so their weight in the filled states and at the Fermi level can be too high.", "These states are calculated without spin–orbit coupling, which would split Ba 5p."], "values": {"filled_shells": {"Ba 5p": {"electrons_per_atom": 6.0, "centre_eV": -13.77, "lower_mark_eV": -14.9, "upper_mark_eV": -12.4}, "Sc 3d": {"electrons_per_atom": 1.8, "centre_eV": null, "lower_mark_eV": null, "upper_mark_eV": -0.2}, "S 3p": {"electrons_per_atom": 4.9, "centre_eV": -4.53, "lower_mark_eV": -6.2, "upper_mark_eV": -2.9}}, "states_at_the_fermi_level_per_eV_per_atom": 0.43, "mean_states_per_eV_per_atom_in_ranges_from_the_fermi_level": {"−1.5 to 0 eV": 0.12, "−0.3 to 0 eV": 0.35, "0 to 0.3 eV": 0.46, "0 to 1.5 eV": 0.82}, "shares_at_the_fermi_level_percent": {"Sc 3d": 82, "S 3p": 9, "Ba 5d": 2, "the rest": 7}, "states_at_the_fermi_level_per_eV_per_atom_of_its_element": {"Ba 5d": 0.11, "Sc 3d": 0.98, "S 3p": 0.07}}, "structure": {"cell": {"a": 3.804, "b": 12.357, "c": 19.557}, "sites": [["Ba", "4c", 0, 0.1593, 0.25], ["Sc", "8f", 0, 0.0952, 0.6256], ["Sc", "8f", 0, 0.3633, 0.5389], ["S", "4a", 0, 0, 0], ["S", "4c", 0, 0.8526, 0.25], ["S", "8f", 0, 0.2701, 0.0827], ["S", "8f", 0, 0.4624, 0.6512]], "relaxed_in": "r²SCAN", "starting_structure": "a calculated one from the Alexandria database"}, "ground_state": {"method": "r²SCAN", "program": "our DFT code", "energy_above_hull_meV_per_atom": 53, "magnetic_order": "none"}, "notes_on_the_results": {"notes": ["Part of Sc 3d lies far down, among the s bands, which pull its lower mark down to −10.2 eV, and can pull its centre too, which comes out at −3.96 eV, so neither is given as a value.", "Within 1.5 eV of the Fermi level the density of states, per eV and atom and averaged over about 0.1 eV, is highest (1.57) at the upper end of that range. Unaveraged, it is under 0.002, as in a gap or a very light band, from about −1.98 to −1.28 eV."]}, "run_times": {"this_property": ["Our DFT code, r²SCAN single point with density of states, 2 runs (22 atoms, 300 k-points, 1,296-point k-mesh for the density of states): 96 s to 1.8 min each on 16 vCPUs (AMD EPYC).", "Of these, the runs added for the analysis of the shells (methods run: r²SCAN) used 26 vCPU-minutes.", "Of these, the runs added for the analysis of the Fermi level (methods run: r²SCAN) used 29 vCPU-minutes.", "A calculation may also rest on runs that weren't added for it."]}}